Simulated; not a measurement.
{"formula": "Y5FeAu2", "space_group": "Pbam", "property": "a calculation that gave no result", "of": {"calculation": "a calculation of field gradients", "settings": {"element": "Au", "spin_orbit": false}}, "method": {"name": "a calculation of field gradients, for the crystal as relaxed in r²SCAN", "program": "dft"}, "notes": ["The remaining notes are on the crystal's structure and ground state.", "r²SCAN puts the magnetic metals Cr, Fe and Co too low in energy beside many of their compounds, so one that has been made can seem unstable, most of all where that element is among its competing phases.", "r²SCAN can give a metal moments that are too large, or that the real one lacks, and can choose the wrong order."], "structure": {"cell": {"a": 8.57, "b": 11.806, "c": 4.017}, "sites": [["Y", "2a", 0, 0, 0], ["Y", "4g", 0.1553, 0.3106, 0], ["Y", "4h", 0.1777, 0.5849, 0.5], ["Fe", "2c", 0, 0.5, 0], ["Au", "4h", 0.0554, 0.8253, 0.5]], "relaxed_in": "r²SCAN", "starting_structure": "a guess, made by putting other elements into a known structure and scaling its cell"}, "ground_state": {"method": "r²SCAN", "program": "dft", "energy_above_hull_meV_per_atom": 141, "magnetic_order": "antiferromagnetic"}, "notes_on_the_results": {"notes": ["The electrons settled in another state when they were calculated again."]}, "run_times": {"this_calculation": ["r²SCAN single point with electric field gradients, 3 runs (32 atoms, 162 k-points, spin-polarised, 800 eV cutoff): 52 min to 2.2 h each on 16 vCPUs (Intel Xeon), summing to 4.1 h."]}}